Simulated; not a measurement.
{"material": "Mg₀.₃₇₅Zn₀.₆₂₅O/ZnO on In₀.₃₁₂₅Al₀.₆₈₇₅N(0001)", "family": "junctions of wurtzite nitrides and oxides", "design": {"substrate": "In0.3125Al0.6875N", "face": "0001", "first": "Mg0.375Zn0.625O", "second": "ZnO"}, "junction": "Mg₀.₃₇₅Zn₀.₆₂₅O/ZnO on In₀.₃₁₂₅Al₀.₆₈₇₅N(0001)", "substrate": "In0.3125Al0.6875N", "face": "0001", "method": "VASP. Each layer is strained to the substrate's lattice and relaxed in r²SCAN+rVV10. Its band edges are HSE06's, plus the shift that spin–orbit coupling gives the valence edge in r²SCAN. A superlattice of the two, relaxed in r²SCAN, lines them up. An alloy's conduction edge is the centre of its lowest unfolded valley.", "check_against_measurements": {"summary": "Against ten measured wurtzite junctions, all with GaN or ZnO as one side, changes in the barrier for holes were worse than predicting none. That comes from ScAlN on GaN, which missed a second-hand value (Jin et al., 2020, as quoted by Lonergan et al., 2026) by 0.79 eV. Our DFT code gives the same barrier within 0.01, and the cause is unchecked. Scandium was left out of these rules after that was seen. The other nine missed by 0.07 on average, where their measured barriers average only 0.11 and none is over 0.25, so they miss the bar too. Of four barriers for electrons, two came out at about half the measured value, and one at over twice it. Larger barriers are unchecked, and the gaps weren't scored.", "properties": {"barrier for electrons": {"bar": "missed, with only four measured junctions against the six needed, which were 0.18 eV off on barriers that average 0.33", "least_change_taken_as_resolved": "0.35 eV"}, "barrier for holes": {"bar": "missed, with an error in a change of 0.25 eV, or 0.09 without one junction with scandium, where predicting no change has 0.17 and the bar is half of that", "least_change_taken_as_resolved": "0.35 eV"}}, "failed": {"barrier for holes, counting one junction with scandium, which was then left out of the family": "an error in a change of 0.25 eV, against a bar of 0.09 and 0.17 for predicting no change"}}, "limits": "The atoms are at rest and the interfaces abrupt. Each layer is taken as coherent and uniform, whether or not it could be grown so. This method's gaps are mostly too small, by up to about 0.3 eV in cubic III–V compounds, 0.5 in cubic II–VI ones and 0.9 in ZnO, so it can close a narrow gap that is really open. On this polar face the layers' polarisation gives them fields. The barriers are the steps at the interfaces, without those. An alloy's small cell can split its top valence bands without any strain, which lifts its valence edge. The small cell also mixes the valleys, so the conduction edge can lie 0.3 eV above the cell's lowest level, and is then uncertain by about 0.1. The line-up is the mean over two cuts of the alloy's cell, of which the first is shown.", "definition": "A barrier is the step in energy that a carrier meets in passing from the first layer into the second, as the mean of the superlattice's two interfaces. For electrons it is the second layer's conduction edge less the first's, and for holes the first layer's valence edge less the second's.", "barriers_eV": {"HSE06": {"electrons": -0.541, "holes": -0.315}, "HSE06 with spin–orbit coupling": {"electrons": -0.541, "holes": -0.325}}, "alignment_as_calculated": "of type I, with both carriers in the second layer, though its smaller barrier is near enough to zero for the method's error to change the type", "fields_along_0001_in_the_superlattices_layers_MV_per_cm": [1.1, -0.9], "first_layer": {"material": "Mg0.375Zn0.625O", "cell": "one special quasirandom structure of 32 atoms", "unstrained_a_by_Vegards_law_A": 3.231, "mean_strain_in_plane_percent": 0.28, "strain_along_growth_axis_percent": -0.84, "mean_tensile_stress_in_plane_GPa": -0.2, "mean_bond_lengths_A": {"Mg–O": 1.96, "Zn–O": 1.975}, "band_gap_eV": {"HSE06": 3.35, "HSE06 with spin–orbit coupling": 3.34}, "HSE06_valleys_above_conduction_edge_eV": {"Γ": [0.0], "U": [4.45, 4.43, 4.44], "M": [5.1, 5.1, 5.1], "K": [5.99]}, "r2SCAN_splitting_of_top_two_valence_bands_by_strain_and_the_cells_low_symmetry_eV": 0.038, "structure_before_relaxing": {"cell_A": [[6.48, 0.0, 0.0], [-3.24, 5.612, 0.0], [0.0, 0.0, 10.399]], "symbols": ["Mg", "O", "Zn", "O", "Zn", "O", "Mg", "O", "Zn", "O", "Mg", "O", "Zn", "O", "Zn", "O", "Zn", "O", "Zn", "O", "Zn", "O", "Mg", "O", "Zn", "O", "Zn", "O", "Mg", "O", "Mg", "O"], "positions_A": [[0.0, 1.871, 1.3], [0.0, 1.871, 3.25], [1.62, 0.935, 3.899], [1.62, 0.935, 0.65], [0.0, 1.871, 6.499], [0.0, 1.871, 8.449], [1.62, 0.935, 9.099], [1.62, 0.935, 5.849], [-1.62, 4.677, 1.3], [-1.62, 4.677, 3.25], [0.0, 3.741, 3.899], [0.0, 3.741, 0.65], [-1.62, 4.677, 6.499], [-1.62, 4.677, 8.449], [0.0, 3.741, 9.099], [0.0, 3.741, 5.849], [3.24, 1.871, 1.3], [3.24, 1.871, 3.25], [4.86, 0.935, 3.899], [4.86, 0.935, 0.65], [3.24, 1.871, 6.499], [3.24, 1.871, 8.449], [4.86, 0.935, 9.099], [4.86, 0.935, 5.849], [1.62, 4.677, 1.3], [1.62, 4.677, 3.25], [3.24, 3.741, 3.899], [3.24, 3.741, 0.65], [1.62, 4.677, 6.499], [1.62, 4.677, 8.449], [3.24, 3.741, 9.099], [3.24, 3.741, 5.849]]}, "structure_after_relaxing": {"cell_A": [[6.48, 0.0, 0.0], [-3.24, 5.612, 0.0], [0.0, 0.0, 10.328]], "symbols": ["Mg", "O", "Zn", "O", "Zn", "O", "Mg", "O", "Zn", "O", "Mg", "O", "Zn", "O", "Zn", "O", "Zn", "O", "Zn", "O", "Zn", "O", "Mg", "O", "Zn", "O", "Zn", "O", "Mg", "O", "Mg", "O"], "positions_A": [[-0.0, 1.868, 1.264], [-0.0, 1.883, 3.228], [1.597, 0.93, 3.866], [1.605, 0.939, 0.634], [-0.007, 1.894, 6.458], [0.001, 1.865, 8.441], [1.632, 0.932, 8.99], [1.612, 0.931, 5.85], [-1.632, 4.689, 1.267], [-1.617, 4.672, 3.25], [-0.003, 3.74, 3.845], [0.0, 3.74, 0.684], [-1.609, 4.653, 6.441], [-1.624, 4.672, 8.421], [0.015, 3.755, 9.02], [0.014, 3.746, 5.808], [3.233, 1.851, 1.27], [3.233, 1.858, 3.253], [4.875, 0.944, 3.86], [4.868, 0.942, 0.644], [3.246, 1.872, 6.439], [3.242, 1.871, 8.421], [4.851, 0.934, 9.003], [4.867, 0.93, 5.845], [1.624, 4.693, 1.28], [1.615, 4.676, 3.266], [3.244, 3.737, 3.85], [3.233, 3.734, 0.652], [1.618, 4.675, 6.431], [1.636, 4.683, 8.395], [3.239, 3.735, 9.009], [3.233, 3.743, 5.837]]}}, "second_layer": {"material": "ZnO", "cell": "four atoms", "unstrained_a_by_Vegards_law_A": 3.228, "mean_strain_in_plane_percent": 0.37, "strain_along_growth_axis_percent": -0.44, "mean_tensile_stress_in_plane_GPa": 0.6, "mean_bond_lengths_A": {"Zn–O": 1.972}, "band_gap_eV": {"HSE06": 2.494, "HSE06 with spin–orbit coupling": 2.475}, "HSE06_valleys_above_conduction_edge_eV": {"Γ": [0.0], "U": [4.83, 4.83, 4.83], "M": [5.32, 5.32, 5.32], "K": [6.93]}, "r2SCAN_splitting_of_top_two_valence_bands_eV": 0.037, "structure_before_relaxing": {"cell_A": [[3.24, 0.0, 0.0], [-1.62, 2.806, 0.0], [0.0, 0.0, 5.202]], "symbols": ["Zn", "O", "Zn", "O"], "positions_A": [[0.0, 1.871, 1.301], [0.0, 1.871, 3.252], [1.62, 0.935, 3.902], [1.62, 0.935, 0.65]]}, "structure_after_relaxing": {"cell_A": [[3.24, 0.0, 0.0], [-1.62, 2.806, 0.0], [0.0, 0.0, 5.191]], "symbols": ["Zn", "O", "Zn", "O"], "positions_A": [[0.0, 1.871, 1.282], [-0.0, 1.871, 3.26], [1.62, 0.935, 3.878], [1.62, 0.935, 0.665]]}}, "superlattice_before_relaxing": {"cell_A": [[6.48, 0.0, 0.0], [-3.24, 5.612, 0.0], [0.0, 0.0, 31.066]], "symbols": ["Mg", "O", "Zn", "O", "Zn", "O", "Mg", "O", "Zn", "O", "Mg", "O", "Zn", "O", "Zn", "O", "Zn", "O", "Zn", "O", "Zn", "O", "Mg", "O", "Zn", "O", "Zn", "O", "Mg", "O", "Mg", "O", "Mg", "O", "Zn", "O", "Zn", "O", "Mg", "O", "Zn", "O", "Zn", "O", "Zn", "O", "Zn", "O", "Zn", "O", "Zn", "O", "Zn", "O", "Zn", "O", "Zn", "O", "Zn", "O", "Zn", "O", "Zn", "O", "Zn", "O", "Zn", "O", "Zn", "O", "Zn", "O", "Zn", "O", "Zn", "O", "Zn", "O", "Zn", "O", "Zn", "O", "Zn", "O", "Zn", "O", "Zn", "O", "Zn", "O", "Zn", "O", "Zn", "O", "Zn", "O"], "positions_A": [[-0.0, 1.868, 1.264], [-0.0, 1.883, 3.228], [1.597, 0.93, 3.866], [1.605, 0.939, 0.634], [-0.007, 1.894, 6.458], [0.001, 1.865, 8.441], [1.632, 0.932, 8.99], [1.612, 0.931, 5.85], [-1.632, 4.689, 1.267], [-1.617, 4.672, 3.25], [-0.003, 3.74, 3.845], [0.0, 3.74, 0.684], [-1.609, 4.653, 6.441], [-1.624, 4.672, 8.421], [0.015, 3.755, 9.02], [0.014, 3.746, 5.808], [3.233, 1.851, 1.27], [3.233, 1.858, 3.253], [4.875, 0.944, 3.86], [4.868, 0.942, 0.644], [3.246, 1.872, 6.439], [3.242, 1.871, 8.421], [4.851, 0.934, 9.003], [4.867, 0.93, 5.845], [1.624, 4.693, 1.28], [1.615, 4.676, 3.266], [3.244, 3.737, 3.85], [3.233, 3.734, 0.652], [1.618, 4.675, 6.431], [1.636, 4.683, 8.395], [3.239, 3.735, 9.009], [3.233, 3.743, 5.837], [-0.0, 1.868, 11.593], [-0.0, 1.883, 13.556], [1.597, 0.93, 14.194], [1.605, 0.939, 10.962], [-1.632, 4.689, 11.595], [-1.617, 4.672, 13.578], [-0.003, 3.74, 14.174], [0.0, 3.74, 11.012], [3.233, 1.851, 11.598], [3.233, 1.858, 13.581], [4.875, 0.944, 14.188], [4.868, 0.942, 10.972], [1.624, 4.693, 11.608], [1.615, 4.676, 13.594], [3.244, 3.737, 14.178], [3.233, 3.734, 10.98], [0.0, 1.871, 16.774], [-0.0, 1.871, 18.752], [1.62, 0.935, 19.37], [1.62, 0.935, 16.157], [0.0, 1.871, 21.966], [-0.0, 1.871, 23.944], [1.62, 0.935, 24.561], [1.62, 0.935, 21.348], [0.0, 1.871, 27.157], [-0.0, 1.871, 29.135], [1.62, 0.935, 29.752], [1.62, 0.935, 26.539], [-1.62, 4.677, 16.774], [-1.62, 4.677, 18.752], [-0.0, 3.741, 19.37], [0.0, 3.741, 16.157], [-1.62, 4.677, 21.966], [-1.62, 4.677, 23.944], [-0.0, 3.741, 24.561], [0.0, 3.741, 21.348], [-1.62, 4.677, 27.157], [-1.62, 4.677, 29.135], [-0.0, 3.741, 29.752], [0.0, 3.741, 26.539], [3.24, 1.871, 16.774], [3.24, 1.871, 18.752], [4.86, 0.935, 19.37], [4.86, 0.935, 16.157], [3.24, 1.871, 21.966], [3.24, 1.871, 23.944], [4.86, 0.935, 24.561], [4.86, 0.935, 21.348], [3.24, 1.871, 27.157], [3.24, 1.871, 29.135], [4.86, 0.935, 29.752], [4.86, 0.935, 26.539], [1.62, 4.677, 16.774], [1.62, 4.677, 18.752], [3.24, 3.741, 19.37], [3.24, 3.741, 16.157], [1.62, 4.677, 21.966], [1.62, 4.677, 23.944], [3.24, 3.741, 24.561], [3.24, 3.741, 21.348], [1.62, 4.677, 27.157], [1.62, 4.677, 29.135], [3.24, 3.741, 29.752], [3.24, 3.741, 26.539]]}, "superlattice_after_relaxing": {"cell_A": [[6.48, 0.0, 0.0], [-3.24, 5.612, 0.0], [0.0, 0.0, 31.066]], "symbols": ["Mg", "O", "Zn", "O", "Zn", "O", "Mg", "O", "Zn", "O", "Mg", "O", "Zn", "O", "Zn", "O", "Zn", "O", "Zn", "O", "Zn", "O", "Mg", "O", "Zn", "O", "Zn", "O", "Mg", "O", "Mg", "O", "Mg", "O", "Zn", "O", "Zn", "O", "Mg", "O", "Zn", "O", "Zn", "O", "Zn", "O", "Zn", "O", "Zn", "O", "Zn", "O", "Zn", "O", "Zn", "O", "Zn", "O", "Zn", "O", "Zn", "O", "Zn", "O", "Zn", "O", "Zn", "O", "Zn", "O", "Zn", "O", "Zn", "O", "Zn", "O", "Zn", "O", "Zn", "O", "Zn", "O", "Zn", "O", "Zn", "O", "Zn", "O", "Zn", "O", "Zn", "O", "Zn", "O", "Zn", "O"], "positions_A": [[-0.004, 1.855, 1.262], [-0.001, 1.88, 3.221], [1.599, 0.928, 3.864], [1.605, 0.93, 0.662], [-0.002, 1.892, 6.454], [0.01, 1.864, 8.433], [1.643, 0.937, 8.985], [1.62, 0.932, 5.845], [-1.626, 4.673, 1.271], [-1.616, 4.667, 3.251], [-0.009, 3.731, 3.848], [-0.006, 3.72, 0.679], [-1.604, 4.655, 6.443], [-1.618, 4.678, 8.418], [0.025, 3.757, 9.015], [0.017, 3.746, 5.803], [3.234, 1.847, 1.274], [3.236, 1.858, 3.254], [4.877, 0.937, 3.862], [4.865, 0.93, 0.665], [3.255, 1.872, 6.441], [3.251, 1.873, 8.417], [4.858, 0.936, 8.995], [4.872, 0.922, 5.843], [1.611, 4.675, 1.278], [1.606, 4.666, 3.264], [3.242, 3.737, 3.857], [3.231, 3.728, 0.668], [1.618, 4.67, 6.431], [1.648, 4.687, 8.387], [3.248, 3.735, 8.999], [3.234, 3.745, 5.839], [0.008, 1.872, 11.584], [0.005, 1.904, 13.543], [1.606, 0.947, 14.175], [1.613, 0.951, 10.949], [-1.618, 4.699, 11.582], [-1.605, 4.686, 13.564], [0.005, 3.757, 14.171], [0.011, 3.741, 11.001], [3.244, 1.863, 11.582], [3.243, 1.877, 13.561], [4.882, 0.953, 14.173], [4.88, 0.953, 10.955], [1.634, 4.703, 11.593], [1.615, 4.688, 13.57], [3.246, 3.758, 14.162], [3.245, 3.746, 10.961], [-0.0, 1.891, 16.78], [-0.005, 1.878, 18.76], [1.616, 0.94, 19.375], [1.616, 0.945, 16.157], [-0.006, 1.87, 21.974], [-0.006, 1.865, 23.954], [1.613, 0.929, 24.57], [1.614, 0.935, 21.357], [-0.006, 1.863, 27.167], [-0.006, 1.863, 29.151], [1.621, 0.921, 29.752], [1.613, 0.926, 26.549], [-1.616, 4.682, 16.774], [-1.624, 4.682, 18.756], [-0.004, 3.749, 19.377], [-0.0, 3.752, 16.135], [-1.626, 4.676, 21.975], [-1.626, 4.671, 23.954], [-0.006, 3.735, 24.569], [-0.006, 3.741, 21.358], [-1.626, 4.667, 27.16], [-1.626, 4.663, 29.139], [-0.005, 3.738, 29.76], [-0.006, 3.731, 26.548], [3.24, 1.881, 16.769], [3.235, 1.876, 18.752], [4.854, 0.94, 19.374], [4.864, 0.947, 16.157], [3.234, 1.87, 21.975], [3.234, 1.864, 23.955], [4.855, 0.93, 24.57], [4.854, 0.935, 21.356], [3.234, 1.862, 27.158], [3.235, 1.861, 29.134], [4.848, 0.922, 29.753], [4.856, 0.927, 26.549], [1.616, 4.683, 16.77], [1.615, 4.682, 18.753], [3.235, 3.746, 19.374], [3.241, 3.751, 16.15], [1.615, 4.676, 21.975], [1.614, 4.671, 23.954], [3.234, 3.735, 24.568], [3.234, 3.741, 21.356], [1.614, 4.667, 27.16], [1.614, 4.665, 29.138], [3.233, 3.729, 29.754], [3.234, 3.733, 26.547]]}, "run_times": ["r²SCAN+rVV10 relaxation of a strained layer in VASP, 2 runs (4 to 32 atoms): 114 to 2,053 s each on 16 vCPUs (AMD EPYC, Intel Xeon).", "r²SCAN and HSE06 levels of a strained layer in VASP, 2 runs (4 to 32 atoms): 305 to 4,905 s each on 16 vCPUs (AMD EPYC, Intel Xeon).", "r²SCAN levels of a strained layer, without and with spin–orbit coupling, in VASP, 2 runs (4 to 32 atoms): 56 to 909 s each on 16 vCPUs (Intel Xeon).", "r²SCAN relaxation of the superlattice in VASP, 2 runs (96 atoms): 1,625 to 3,615 s each on 60 vCPUs (AMD EPYC)."]}